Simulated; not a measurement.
{"formula": "Ni5GeO4(BO3)2", "space_group": "Pmc2_1", "property": "Bader charges", "method": {"name": "r²SCAN+U (U = 2.4 eV on Ni), with Bader's analysis of the density", "program": "our DFT code", "known_error": "In our tests on over 100 crystals, our DFT code's and VASP's mean charges of an element differed by 0.01 e in the median, and by about 0.3 e at most, in perchlorates, where our DFT code's match a calculation with all the electrons."}, "notes": ["Sites are numbered by element in the order of the structure's list, and are given only where an element's atoms differ by 0.05 e or more.", "A Bader charge is not an oxidation state: in a salt it's usually smaller, and in an alloy it also counts how the atoms share the space.", "Our own script averages the atoms' charges, and gives any maximum of the density on a bond between two like atoms of a non-metal or metalloid to those atoms.", "The remaining notes are on the crystal's structure and ground state.", "In our tests on oxides of divalent Mn or Ni, the gap in r²SCAN with a U was mostly too narrow, by up to 1.8 eV.", "r²SCAN+U can choose the wrong magnetic order, or give one to a crystal that really has none."], "caution": "The crystal's structure or ground state is in some doubt; see the notes after the results.", "values": {"mean_charges_e": {"Ni": 1.33, "Ge": 2.46, "B": 2.41, "O": -1.39}, "charges_of_unlike_sites_e": {"O1": -1.24, "O2": -1.23, "O3": -1.26, "O4": -1.3, "O5": -1.49, "O6": -1.49, "O7": -1.47, "O8": -1.51, "O9": -1.47, "O10": -1.47}, "mean_basin_volumes_Å3": {"Ni": 8.6, "Ge": 6.6, "B": 1.6, "O": 11.4}}, "structure": {"cell": {"a": 2.96, "b": 9.333, "c": 12.108}, "sites": [["Ni", "2a", 0, 0.2387, 0], ["Ni", "2a", 0, 0.2444, 0.2863], ["Ni", "2a", 0, 0.2414, 0.5656], ["Ni", "2b", 0.5, 0.0156, 0.3988], ["Ni", "2b", 0.5, 0.2343, 0.7875], ["Ge", "2b", 0.5, 0.4924, 0.1686], ["B", "2b", 0.5, 0.0268, 0.1446], ["B", "2b", 0.5, 0.4888, 0.422], ["O", "2a", 0, 0.1332, 0.859], ["O", "2a", 0, 0.152, 0.4275], ["O", "2a", 0, 0.3682, 0.1403], ["O", "2a", 0, 0.3789, 0.7019], ["O", "2b", 0.5, 0.0992, 0.0464], ["O", "2b", 0.5, 0.1046, 0.2408], ["O", "2b", 0.5, 0.1226, 0.6444], ["O", "2b", 0.5, 0.3668, 0.9236], ["O", "2b", 0.5, 0.4125, 0.3218], ["O", "2b", 0.5, 0.4145, 0.5227]], "relaxed_in": "r²SCAN+U (U = 2.4 eV on Ni)", "starting_structure": "a calculated one from the Materials Project"}, "ground_state": {"method": "r²SCAN+U", "program": "our DFT code", "energy_above_hull_meV_per_atom": 48, "magnetic_order": "ferrimagnetic", "kind_of_order_is_decided_in_this_method": false}, "notes_on_the_results": {"notes": ["The remaining notes are on the crystal's structure and ground state.", "The magnetic order is undecided, since the lowest states are too close to rank with confidence."]}, "run_times": {"this_property": ["Our DFT code, r²SCAN+U single point with Bader charges (36 atoms, 112 k-points, spin-polarised): 2.3 min on 16 vCPUs (AMD EPYC)."]}}